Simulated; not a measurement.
{"formula": "Mn2FeGe3", "space_group": "Cmmm", "property": "surface energy and work function", "of": {"face": "(0 0 1)", "terminations": ["2 Ge, with Mn2FeGe at 2.05 Å beneath it as cut", "Mn2FeGe, with 2 Ge at 2.05 Å beneath it as cut"]}, "method": {"name": "r²SCAN on a slab", "program": "dft", "known_error": "In our r²SCAN tests on four faces of Fe and Ni, work functions were 0.25 to 1.0 eV too low, and Fe's mean surface energy matched measurement; other magnets' are untested."}, "notes": ["The slab was started in the crystal's magnetic order, and no other was tried at the face.", "The surface stress is rough: in our test on one face of a metal, it went from 0.8 to 1.9 N/m with the mesh and the thickness.", "The moments are sizes, for each element's outermost atoms, however deep those lie. Each is within a sphere whose radius is about 0.4 of its atom's shortest bond, so a change in that bond at the face changes the value by that alone.", "The cut breaks 18.4 Mn–Ge (2.51 Å) and 9.2 Fe–Ge (2.49 Å) bonds per nm², for the two new faces together.", "The slab's two sides differ, so its energy and stress are their means, and any pair of numbers is in the order of the terminations.", "The slab is bare and stoichiometric. A learned potential (PET-OMat) chose its cut and starting positions, from which r²SCAN relaxed it, with its middle held. A reconstruction may have been missed, and no other thickness was tried.", "The remaining notes are on the crystal's structure and ground state.", "r²SCAN puts the magnetic metals Cr, Fe and Co too low in energy beside many of their compounds, so one that has been made can seem unstable, most of all where that element is among its competing phases.", "r²SCAN can give a metal moments that are too large, or that the real one lacks, and can choose the wrong order."], "values": {"mean_surface_energy_J_per_m2": 1.41, "work_function_eV": [5.01, 4.74], "mean_tensile_surface_stress_averaged_over_directions_N_per_m": 0.8, "outer_atoms_move_out_from_slab_middle_A": [{"Ge": 0.04}, {"Mn": 0.12, "Fe": -0.07, "Ge": 0.46}], "moment_within_spheres_of_topmost_atoms_μB": [{"Mn": 2.36, "Fe": 1.92}, {"Mn": 3.38, "Fe": 2.22}], "their_moment_within_spheres_in_the_crystal_μB": [{"Mn": 2.44, "Fe": 1.88}, {"Mn": 2.44, "Fe": 1.88}]}, "structure": {"cell": {"a": 5.057, "b": 8.614, "c": 4.094}, "sites": [["Mn", "4e", 0.25, 0.25, 0], ["Fe", "2a", 0, 0, 0], ["Ge", "2b", 0.5, 0, 0], ["Ge", "4j", 0, 0.1654, 0.5]], "relaxed_in": "r²SCAN", "starting_structure": "a calculated one from the Open Quantum Materials Database", "slab": {"atoms": 18, "thickness_A": 12.3, "surface_cell": {"a": 4.99, "b": 4.99, "gamma": 119.2}}}, "ground_state": {"method": "r²SCAN", "program": "dft", "energy_above_hull_meV_per_atom": 54, "magnetic_order": "ferromagnetic"}, "notes_on_the_results": {"notes": ["Another cut of this face gives 1.53 J/m²."]}, "run_times": {"this_property": ["The learned potential PET-OMat, first guess at the structure, which DFT may not use (6 atoms): 10 s on 4 vCPUs (AMD EPYC).", "The learned potential PET-OMat, screening and relaxations of candidate slabs, 3 runs (at most 96 atoms): from 36 s (1 face) to 2.6 min (12 faces) on 16 vCPUs (AMD EPYC), summing to 3.8 min.", "r²SCAN relaxation in a fixed cell (18 atoms, 64 k-points, spin-polarised, cell with vacuum, 5 steps): 1.9 min on 4 vCPUs (Intel Xeon 6975P-C).", "r²SCAN relaxation in a fixed cell, 3 runs (spin-polarised, cell with vacuum, 5 steps): from 46 s (18 atoms, 72 k-points) to 2.0 min (36 atoms, 40 k-points) on 16 vCPUs, summing to 4.4 min.", "r²SCAN single point, 5 runs (spin-polarised): from 82 s (6 atoms, 1,936 k-points) to 9.4 min (18 atoms, 154 k-points, cell with vacuum) on 4 vCPUs, summing to 21 min.", "r²SCAN single point, 2 runs (36 atoms, 77 k-points, spin-polarised, cell with vacuum): 1.7 to 1.9 min each on 16 vCPUs (AMD EPYC).", "r²SCAN single point, 2 runs (12 atoms, spin-polarised): 4 s (1,232 k-points) and 5 s (1,155 k-points) on one H100 GPU.", "r²SCAN relaxation in a fixed cell, 2 runs (spin-polarised, cell with vacuum, 5 steps): 61 s (18 atoms, 72 k-points) and 2.1 min (36 atoms, 40 k-points) on 16 vCPUs (Intel Xeon).", "r²SCAN single point, 3 runs (spin-polarised): from 38 s (18 atoms, 154 k-points, cell with vacuum) to 2.1 min (36 atoms, 77 k-points, cell with vacuum) on 16 vCPUs, summing to 3.5 min.", "Together these used 6.5 vCPU-hours and 9 s of an H100.", "These runs were for 6 cuts of its faces together."]}}